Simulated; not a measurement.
{"formula": "Ba3Ho2WO9", "space_group": "P-3m1", "property": "electric field gradients and quadrupole couplings", "method": {"name": "r²SCAN", "program": "our DFT code", "known_error": "In our tests on 74 crystals, 83 quadrupole couplings of various elements lay typically 10% from the measured ones, and within 25% four times in five, though small ones can be far off."}, "notes": ["The gradients are for atoms at rest. Vzz is the tensor's principal value of largest size. A coupling is the size of eQVzz/h, for the isotope's tabulated quadrupole moment Q (Stone, IAEA, INDC(NDS)-0833, 2021). A site's number counts its element's sites in the structure's order.", "Spin–orbit coupling is left out, which can move the gradients at and beside W. In our tests it moved some heavy elements' by next to nothing, and Bi's in Bi₂Se₃ by over half.", "We haven't compared a gradient at W with measurement, so the known error doesn't cover it.", "Any hyperfine field from the 4f moments of Ho is left out.", "The remaining notes are on the crystal's structure and ground state.", "Ho is calculated as trivalent, with its 4f electrons held in the core, so their moment and levels are left out. Its PAW file is pslibrary's, regenerated with an added f projector that was set by agreement with VASP.", "The gap in r²SCAN is usually too narrow, but the 4f levels that are left out, above all Pr's and Tb's, can really lie inside a wide gap, and make the real one narrower still.", "The ground state's values with spin–orbit coupling are our DFT code's without it, plus the changes that VASP finds in r²SCAN, since our DFT code can't add it with our PAW files that hold 4f electrons in the core."], "structure": {"cell": {"a": 6.02, "c": 7.353}, "sites": [["Ba", "1a", 0, 0, 0], ["Ba", "2d", "1/3", "2/3", 0.3146], ["Ho", "2d", "1/3", "2/3", 0.8294], ["W", "1b", 0, 0, 0.5], ["O", "3e", 0.5, 0, 0], ["O", "6i", 0.1517, 0.8483, 0.6499]], "relaxed_in": "r²SCAN", "starting_structure": "a guess, made by putting other elements into another crystal's structure, and relaxing or resizing it with learned potentials"}, "values": {"sites": {"Ba1": {"Vzz_1e21_V_per_m2": 3.37, "asymmetry": 0.0, "isotope": "137Ba", "quadrupole_coupling_size_MHz": 19.2, "highest_NQR_line_MHz": 9.62}, "Ba2": {"Vzz_1e21_V_per_m2": -2.36, "asymmetry": 0.0, "isotope": "137Ba", "quadrupole_coupling_size_MHz": 13.5, "highest_NQR_line_MHz": 6.75}, "Ho": {"Vzz_1e21_V_per_m2": null}, "W": {"Vzz_1e21_V_per_m2": 2.88, "asymmetry": 0.0}, "O1": {"Vzz_1e21_V_per_m2": -3.68, "asymmetry": 0.04, "Vzz_axis": "towards a neighbouring Ho", "isotope": "17O", "quadrupole_coupling_size_MHz": 2.28, "highest_NQR_line_MHz": 0.684}, "O2": {"Vzz_1e21_V_per_m2": 0.38, "asymmetry": 0.74, "Vzz_axis": "at 44° to its shortest bond (to W)", "isotope": "17O", "quadrupole_coupling_size_MHz": 0.235, "highest_NQR_line_MHz": 0.065}}}, "ground_state": {"method": "r²SCAN", "program": "our DFT code", "energy_above_hull_meV_per_atom": 0, "magnetic_order_without_4f_moments": "none"}, "notes_on_the_results": {"notes": ["In 10²¹ V/m², Vzz comes out as −0.35 (asymmetry 0.00) at Ho. That isn't given as a value, since the 4f electrons are frozen as a round shell, which leaves out their own gradient.", "By Löwdin's projections, O1's p orbital along the axis of Vzz holds 1.68 electrons, and the two across it 1.65 each on average; O2's p orbital along the axis of Vzz holds 1.65 electrons, and the two across it 1.66 each on average. These counts move charge from anions to cations, so they compare only between sites with like neighbours, and to about 0.03 electron. In our tests an imbalance of under 0.2 electron followed the gradient poorly."]}, "run_times": {"this_property": ["Our DFT code, r²SCAN single point with electric field gradients (15 atoms, 144 k-points): 8 s on 4 vCPUs (AMD EPYC).", "Our DFT code, r²SCAN single point (15 atoms, 144 k-points): 9 s on 4 vCPUs (AMD EPYC).", "Together these used 68 vCPU-seconds."]}}